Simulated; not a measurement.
{"material": "amorphous Sn₀.₈Hf₀.₂O₂ on GaN", "family": "amorphous insulators on GaN and silicon carbide", "design": {"channel": "GaN", "host": "Sn", "guest": "Hf", "share": 0.2, "nitrogen": 0}, "what": "one periodic stack of amorphous Sn₀.₈Hf₀.₂O₂ and GaN(0001), with two interfaces", "formula": "Ga120Hf8Sn32H18N120O89", "method": "Quenched from the melt with the learned potential PET-MAD, and partly relaxed in r²SCAN with the channel's inner planes held. The barriers use this stack's line-up, HSE06 edges for the channel, and dielectric-dependent PBE0 edges for the vibrating glass. The channel is two mirrored halves, whose backs are capped with hydrogen and face each other across a gap.", "check_against_measurements": {"summary": "Barriers for holes were compared with 18 photoemission values from three groups, mostly of simple oxides on GaN. A change of insulator within one group's values was 0.63 eV off, against 1.03 eV for predicting no change, but among the metal oxides alone it was hardly better than predicting no change. Barriers for electrons failed the same check (1.6 eV off, no better than no change), and oxynitrides, the interface's own dipole and the other properties are unchecked.", "properties": {"barrier for holes": {"bar": "missed, with an error in a change of 0.63 eV, where 0.5 was allowed and predicting no change gives 1.03", "least_change_taken_as_resolved": "0.65 eV"}}, "failed": {"barrier for electrons": "an error in a change of 1.63 eV, against a bar of 0.50 and 1.60 for predicting no change"}}, "known_limit": "Against 12 measured cases on GaN and SiC, ten of this method's conduction edges were within about 0.8 eV, as often high as low. MgO's was about 3 eV too low, and that of an oxide of Al and Ti 1.5 eV too high. So a change in the barrier for electrons between insulators was no better than predicting none.", "caveats": ["By our own rule, a cell is partly crystallised if its cations' strongest Bragg peak is over half a perfect crystal's. Glassy ones have 0.15 to 0.4 of it, and some lie between.", "The hybrid's gaps of these glasses can miss those of real films by about 2 eV either way. Silica's is 9.9 eV against a measured 8.9 (Afanas'ev and Stesmans, 2000), and MgO's barriers on GaN are 2.3 eV for holes and 0.1 for electrons, against a measured 1.2 and 2.8 (Supardan and colleagues, 2019)."], "quench_ps": 13.8, "partly_crystallised": false, "strongest_bragg_peak_of_the_cations": 0.212, "barriers_ev": {"electrons": -0.617, "holes": 1.065}, "r2scan_gap_at_one_k_point_ev": 1.394, "largest_force_left_ev_angstrom": 0.069, "structure_from_learned_potential": {"lattice_angstrom": [[9.567, 5.524, 0.0], [-9.567, 5.524, 0.0], [0.0, 0.0, 47.094]], "sites_fractional": [["Ga", 0.0024, 0.5079, 0.5958], ["Ga", 0.1693, 0.8372, 0.5965], ["Ga", 0.9985, 0.0032, 0.5946], ["Ga", 0.1716, 0.3379, 0.5953], ["Ga", 0.3394, 0.6725, 0.5963], ["Ga", 0.3318, 0.167, 0.596], ["Ga", 0.5013, 0.4997, 0.598], ["Ga", 0.6696, 0.8385, 0.5959], ["Ga", 0.5073, 0.0071, 0.5962], ["Ga", 0.6724, 0.3429, 0.596], ["Ga", 0.8364, 0.6736, 0.5967], ["Ga", 0.8385, 0.1745, 0.599], ["N", 0.1721, 0.672, 0.5825], ["N", 0.3378, 0.0026, 0.5827], ["N", 0.1669, 0.1686, 0.5814], ["N", 0.3387, 0.5058, 0.5826], ["N", 0.5038, 0.8389, 0.5822], ["N", 0.501, 0.333, 0.5826], ["N", 0.667, 0.6687, 0.5831], ["N", 0.8338, 0.0078, 0.5824], ["N", 0.6739, 0.1754, 0.583], ["N", 0.8365, 0.5082, 0.5819], ["N", 0.0027, 0.8369, 0.582], ["N", 0.0028, 0.3394, 0.5832], ["Ga", 0.1677, 0.6675, 0.5411], ["Ga", 0.334, 0.0003, 0.5412], ["Ga", 0.1669, 0.1668, 0.5405], ["Ga", 0.3346, 0.5011, 0.5412], ["Ga", 0.5004, 0.834, 0.5409], ["Ga", 0.5001, 0.3332, 0.5412], ["Ga", 0.6664, 0.6664, 0.5415], ["Ga", 0.8331, 0.0015, 0.541], ["Ga", 0.6683, 0.168, 0.5414], ["Ga", 0.8337, 0.5012, 0.5408], ["Ga", 0.0003, 0.8333, 0.5408], ["Ga", 0.9998, 0.3336, 0.5414], ["N", 0.0, 0.5, 0.527], ["N", 0.1667, 0.8333, 0.527], ["N", 0.0, 0.0, 0.527], ["N", 0.1667, 0.3333, 0.527], ["N", 0.3333, 0.6667, 0.527], ["N", 0.3333, 0.1667, 0.527], ["N", 0.5, 0.5, 0.527], ["N", 0.6667, 0.8333, 0.527], ["N", 0.5, 0.0, 0.527], ["N", 0.6667, 0.3333, 0.527], ["N", 0.8333, 0.6667, 0.527], ["N", 0.8333, 0.1667, 0.527], ["Ga", 0.0, 0.5, 0.4855], ["Ga", 0.1667, 0.8333, 0.4855], ["Ga", 0.0, 0.0, 0.4855], ["Ga", 0.1667, 0.3333, 0.4855], ["Ga", 0.3333, 0.6667, 0.4855], ["Ga", 0.3333, 0.1667, 0.4855], ["Ga", 0.5, 0.5, 0.4855], ["Ga", 0.6667, 0.8333, 0.4855], ["Ga", 0.5, 0.0, 0.4855], ["Ga", 0.6667, 0.3333, 0.4855], ["Ga", 0.8333, 0.6667, 0.4855], ["Ga", 0.8333, 0.1667, 0.4855], ["N", 0.1667, 0.6667, 0.4719], ["N", 0.3333, 1.0, 0.4719], ["N", 0.1667, 0.1667, 0.4719], ["N", 0.3333, 0.5, 0.4719], ["N", 0.5, 0.8333, 0.4719], ["N", 0.5, 0.3333, 0.4719], ["N", 0.6667, 0.6667, 0.4719], ["N", 0.8333, 1.0, 0.4719], ["N", 0.6667, 0.1667, 0.4719], ["N", 0.8333, 0.5, 0.4719], ["N", 0.0, 0.8333, 0.4719], ["N", 1.0, 0.3333, 0.4719], ["Ga", 0.1667, 0.6667, 0.4303], ["Ga", 0.3333, 1.0, 0.4303], ["Ga", 0.1667, 0.1667, 0.4303], ["Ga", 0.3333, 0.5, 0.4303], ["Ga", 0.5, 0.8333, 0.4303], ["Ga", 0.5, 0.3333, 0.4303], ["Ga", 0.6667, 0.6667, 0.4303], ["Ga", 0.8333, 1.0, 0.4303], ["Ga", 0.6667, 0.1667, 0.4303], ["Ga", 0.8333, 0.5, 0.4303], ["Ga", 0.0, 0.8333, 0.4303], ["Ga", 1.0, 0.3333, 0.4303], ["N", 0.0, 0.5, 0.4167], ["N", 0.1667, 0.8333, 0.4167], ["N", 0.0, 0.0, 0.4167], ["N", 0.1667, 0.3333, 0.4167], ["N", 0.3333, 0.6667, 0.4167], ["N", 0.3333, 0.1667, 0.4167], ["N", 0.5, 0.5, 0.4167], ["N", 0.6667, 0.8333, 0.4167], ["N", 0.5, 0.0, 0.4167], ["N", 0.6667, 0.3333, 0.4167], ["N", 0.8333, 0.6667, 0.4167], ["N", 0.8333, 0.1667, 0.4167], ["Ga", 0.0, 0.5, 0.3752], ["Ga", 0.1667, 0.8333, 0.3752], ["Ga", 0.0, 0.0, 0.3752], ["Ga", 0.1667, 0.3333, 0.3752], ["Ga", 0.3333, 0.6667, 0.3752], ["Ga", 0.3333, 0.1667, 0.3752], ["Ga", 0.5, 0.5, 0.3752], ["Ga", 0.6667, 0.8333, 0.3752], ["Ga", 0.5, 0.0, 0.3752], ["Ga", 0.6667, 0.3333, 0.3752], ["Ga", 0.8333, 0.6667, 0.3752], ["Ga", 0.8333, 0.1667, 0.3752], ["N", 0.1667, 0.6667, 0.3616], ["N", 0.3333, 1.0, 0.3616], ["N", 0.1667, 0.1667, 0.3616], ["N", 0.3333, 0.5, 0.3616], ["N", 0.5, 0.8333, 0.3616], ["N", 0.5, 0.3333, 0.3616], ["N", 0.6667, 0.6667, 0.3616], ["N", 0.8333, 1.0, 0.3616], ["N", 0.6667, 0.1667, 0.3616], ["N", 0.8333, 0.5, 0.3616], ["N", 0.0, 0.8333, 0.3616], ["N", 1.0, 0.3333, 0.3616], ["H", 0.3333, 1.0, 0.3399], ["H", 0.1667, 0.1667, 0.3399], ["H", 0.3333, 0.5, 0.3399], ["H", 0.5, 0.8333, 0.3399], ["H", 0.6667, 0.6667, 0.3399], ["H", 0.6667, 0.1667, 0.3399], ["H", 0.8333, 0.5, 0.3399], ["H", 0.0, 0.8333, 0.3399], ["H", 1.0, 0.3333, 0.3399], ["Ga", 0.9953, 0.4947, 0.9997], ["Ga", 0.1625, 0.8275, 1.0], ["Ga", 0.9976, 0.9968, 0.9996], ["Ga", 0.1644, 0.3296, 0.9998], ["Ga", 0.3272, 0.6613, 0.9997], ["Ga", 0.3279, 0.163, 0.9998], ["Ga", 0.4955, 0.4989, 0.9994], ["Ga", 0.6673, 0.8286, 0.001], ["Ga", 0.4954, 0.997, 0.0004], ["Ga", 0.6625, 0.3291, 0.9988], ["Ga", 0.8314, 0.6624, 0.0003], ["Ga", 0.8283, 0.1604, 0.0009], ["N", 0.1612, 0.6612, 0.0136], ["N", 0.3284, 0.9953, 0.0135], ["N", 0.1633, 0.1624, 0.0138], ["N", 0.3298, 0.4985, 0.0142], ["N", 0.4974, 0.8293, 0.0125], ["N", 0.4965, 0.3305, 0.0124], ["N", 0.6655, 0.6622, 0.0138], ["N", 0.8327, 0.9975, 0.0143], ["N", 0.6615, 0.1632, 0.0139], ["N", 0.8283, 0.4944, 0.0133], ["N", 0.9978, 0.8296, 0.0137], ["N", 0.9956, 0.3292, 0.0131], ["Ga", 0.166, 0.6659, 0.055], ["Ga", 0.3326, 0.9995, 0.055], ["Ga", 0.1663, 0.1661, 0.0549], ["Ga", 0.333, 0.4999, 0.055], ["Ga", 0.4996, 0.8326, 0.0547], ["Ga", 0.4998, 0.3331, 0.0544], ["Ga", 0.6666, 0.6658, 0.0551], ["Ga", 0.834, 0.0, 0.0553], ["Ga", 0.666, 0.1666, 0.0551], ["Ga", 0.8326, 0.4991, 0.0548], ["Ga", 0.9999, 0.8331, 0.0549], ["Ga", 0.9999, 0.3331, 0.0548], ["N", 0.0, 0.5, 0.0687], ["N", 0.1667, 0.8333, 0.0687], ["N", 0.0, 0.0, 0.0687], ["N", 0.1667, 0.3333, 0.0687], ["N", 0.3333, 0.6667, 0.0687], ["N", 0.3333, 0.1667, 0.0687], ["N", 0.5, 0.5, 0.0687], ["N", 0.6667, 0.8333, 0.0687], ["N", 0.5, 0.0, 0.0687], ["N", 0.6667, 0.3333, 0.0687], ["N", 0.8333, 0.6667, 0.0687], ["N", 0.8333, 0.1667, 0.0687], ["Ga", 0.0, 0.5, 0.1103], ["Ga", 0.1667, 0.8333, 0.1103], ["Ga", 0.0, 0.0, 0.1103], ["Ga", 0.1667, 0.3333, 0.1103], ["Ga", 0.3333, 0.6667, 0.1103], ["Ga", 0.3333, 0.1667, 0.1103], ["Ga", 0.5, 0.5, 0.1103], ["Ga", 0.6667, 0.8333, 0.1103], ["Ga", 0.5, 0.0, 0.1103], ["Ga", 0.6667, 0.3333, 0.1103], ["Ga", 0.8333, 0.6667, 0.1103], ["Ga", 0.8333, 0.1667, 0.1103], ["N", 0.1667, 0.6667, 0.1239], ["N", 0.3333, 1.0, 0.1239], ["N", 0.1667, 0.1667, 0.1239], ["N", 0.3333, 0.5, 0.1239], ["N", 0.5, 0.8333, 0.1239], ["N", 0.5, 0.3333, 0.1239], ["N", 0.6667, 0.6667, 0.1239], ["N", 0.8333, 1.0, 0.1239], ["N", 0.6667, 0.1667, 0.1239], ["N", 0.8333, 0.5, 0.1239], ["N", 0.0, 0.8333, 0.1239], ["N", 1.0, 0.3333, 0.1239], ["Ga", 0.1667, 0.6667, 0.1654], ["Ga", 0.3333, 1.0, 0.1654], ["Ga", 0.1667, 0.1667, 0.1654], ["Ga", 0.3333, 0.5, 0.1654], ["Ga", 0.5, 0.8333, 0.1654], ["Ga", 0.5, 0.3333, 0.1654], ["Ga", 0.6667, 0.6667, 0.1654], ["Ga", 0.8333, 1.0, 0.1654], ["Ga", 0.6667, 0.1667, 0.1654], ["Ga", 0.8333, 0.5, 0.1654], ["Ga", 0.0, 0.8333, 0.1654], ["Ga", 1.0, 0.3333, 0.1654], ["N", 0.0, 0.5, 0.179], ["N", 0.1667, 0.8333, 0.179], ["N", 0.0, 0.0, 0.179], ["N", 0.1667, 0.3333, 0.179], ["N", 0.3333, 0.6667, 0.179], ["N", 0.3333, 0.1667, 0.179], ["N", 0.5, 0.5, 0.179], ["N", 0.6667, 0.8333, 0.179], ["N", 0.5, 0.0, 0.179], ["N", 0.6667, 0.3333, 0.179], ["N", 0.8333, 0.6667, 0.179], ["N", 0.8333, 0.1667, 0.179], ["Ga", 0.0, 0.5, 0.2206], ["Ga", 0.1667, 0.8333, 0.2206], ["Ga", 0.0, 0.0, 0.2206], ["Ga", 0.1667, 0.3333, 0.2206], ["Ga", 0.3333, 0.6667, 0.2206], ["Ga", 0.3333, 0.1667, 0.2206], ["Ga", 0.5, 0.5, 0.2206], ["Ga", 0.6667, 0.8333, 0.2206], ["Ga", 0.5, 0.0, 0.2206], ["Ga", 0.6667, 0.3333, 0.2206], ["Ga", 0.8333, 0.6667, 0.2206], ["Ga", 0.8333, 0.1667, 0.2206], ["N", 0.1667, 0.6667, 0.2342], ["N", 0.3333, 1.0, 0.2342], ["N", 0.1667, 0.1667, 0.2342], ["N", 0.3333, 0.5, 0.2342], ["N", 0.5, 0.8333, 0.2342], ["N", 0.5, 0.3333, 0.2342], ["N", 0.6667, 0.6667, 0.2342], ["N", 0.8333, 1.0, 0.2342], ["N", 0.6667, 0.1667, 0.2342], ["N", 0.8333, 0.5, 0.2342], ["N", 0.0, 0.8333, 0.2342], ["N", 1.0, 0.3333, 0.2342], ["H", 0.3333, 1.0, 0.2558], ["H", 0.1667, 0.1667, 0.2558], ["H", 0.3333, 0.5, 0.2558], ["H", 0.5, 0.8333, 0.2558], ["H", 0.6667, 0.6667, 0.2558], ["H", 0.6667, 0.1667, 0.2558], ["H", 0.8333, 0.5, 0.2558], ["H", 0.0, 0.8333, 0.2558], ["H", 1.0, 0.3333, 0.2558], ["O", 0.1659, 0.8426, 0.6361], ["O", 0.5435, 0.5728, 0.813], ["O", 0.2171, 0.7263, 0.779], ["Sn", 0.9825, 0.4061, 0.7121], ["O", 0.4389, 0.1506, 0.8457], ["O", 0.353, 0.8351, 0.6805], ["O", 0.9684, 0.9368, 0.6867], ["O", 0.9452, 0.6728, 0.7743], ["Sn", 0.7951, 0.7831, 0.9336], ["O", 0.3532, 0.1477, 0.7328], ["O", 0.8705, 0.4832, 0.9074], ["O", 0.2263, 0.2852, 0.8528], ["Sn", 0.3285, 0.8136, 0.9321], ["O", 0.6538, 0.1449, 0.9169], ["Sn", 0.9399, 0.8576, 0.7725], ["O", 0.2664, 0.4541, 0.9031], ["O", 0.5021, 0.2182, 0.6777], ["O", 0.1654, 0.1509, 0.9047], ["O", 0.1612, 0.5375, 0.7349], ["O", 0.0685, 0.6457, 0.8492], ["O", 0.9891, 0.8245, 0.9174], ["O", 0.6736, 0.9971, 0.8487], ["O", 0.2251, 0.9938, 0.6913], ["O", 0.439, 0.6867, 0.7561], ["O", 0.1524, 0.7015, 0.908], ["Sn", 0.9048, 0.4721, 0.8643], ["O", 0.4645, 0.4583, 0.7569], ["Sn", 0.1494, 0.0123, 0.9347], ["O", 0.6585, 0.3108, 0.9589], ["O", 0.185, 0.2718, 0.7392], ["O", 0.294, 0.6447, 0.9602], ["Sn", 0.2882, 0.4728, 0.7501], ["O", 0.1769, 0.331, 0.9619], ["O", 0.7443, 0.2829, 0.8492], ["O", 0.3886, 0.8474, 0.8802], ["O", 0.937, 0.5424, 0.7321], ["O", 0.9741, 0.9837, 0.6334], ["Sn", 0.1565, 0.589, 0.8114], ["Sn", 0.1844, 0.6776, 0.6594], ["O", 0.4243, 0.0604, 0.784], ["Hf", 0.8377, 0.4577, 0.7695], ["O", 0.8024, 0.1499, 0.962], ["O", 0.996, 0.9805, 0.9608], ["Hf", 0.792, 0.8059, 0.6662], ["O", 0.8408, 0.6633, 0.9607], ["O", 0.84, 0.7808, 0.8633], ["O", 0.4925, 0.462, 0.6356], ["Sn", 0.2817, 0.0286, 0.8148], ["O", 0.1821, 0.1972, 0.6795], ["Sn", 0.4896, 0.1632, 0.9348], ["O", 0.9601, 0.2832, 0.9137], ["O", 0.3058, 0.5996, 0.8384], ["Sn", 0.8375, 0.1107, 0.7593], ["O", 0.1884, 0.3352, 0.6336], ["Sn", 0.3469, 0.4302, 0.823], ["O", 0.6493, 0.3497, 0.7931], ["O", 0.9003, 0.1632, 0.7987], ["Sn", 0.5982, 0.3332, 0.8332], ["Sn", 0.8286, 0.3149, 0.9354], ["O", 0.5001, 0.8086, 0.925], ["O", 0.5124, 0.8202, 0.8035], ["Sn", 0.4666, 0.8119, 0.8445], ["O", 0.2267, 0.4537, 0.7925], ["Sn", 0.3264, 0.4922, 0.942], ["O", 0.6338, 0.7982, 0.6872], ["Sn", 0.8467, 0.1854, 0.8358], ["O", 0.9509, 0.2158, 0.7004], ["Hf", 0.439, 0.8844, 0.7696], ["O", 0.8345, 0.6826, 0.6364], ["O", 0.9548, 0.4624, 0.8036], ["Sn", 0.6652, 0.9831, 0.9369], ["Sn", 0.5985, 0.7066, 0.7807], ["O", 0.7019, 0.8489, 0.9626], ["Hf", 0.1134, 0.7255, 0.7423], ["O", 0.7926, 0.9433, 0.9114], ["O", 0.5799, 0.7417, 0.8659], ["O", 0.4517, 0.447, 0.698], ["O", 0.8551, 0.2, 0.6395], ["O", 0.0813, 0.8916, 0.7407], ["Sn", 0.1308, 0.9913, 0.6557], ["O", 0.5497, 0.0255, 0.6348], ["O", 0.3027, 0.146, 0.6348], ["Sn", 0.3244, 0.1961, 0.8748], ["O", 0.0954, 0.9644, 0.8005], ["Sn", 0.8591, 0.5465, 0.662], ["O", 0.3686, 0.2625, 0.8035], ["O", 0.328, 0.8762, 0.7345], ["O", 0.1902, 0.9914, 0.8597], ["O", 0.0104, 0.369, 0.8564], ["O", 0.0397, 0.672, 0.6855], ["Sn", 0.2066, 0.8237, 0.869], ["Hf", 0.1324, 0.091, 0.7202], ["Sn", 0.4676, 0.2714, 0.7651], ["O", 0.7077, 0.3668, 0.6351], ["O", 0.4901, 0.4153, 0.856], ["O", 0.9466, 0.0222, 0.7472], ["O", 0.6516, 0.391, 0.7416], ["Hf", 0.3969, 0.3207, 0.6643], ["O", 0.7529, 0.6189, 0.6875], ["Hf", 0.0935, 0.2872, 0.8872], ["O", 0.6336, 0.9981, 0.7563], ["Sn", 0.5304, 0.8618, 0.6617], ["O", 0.6712, 0.8428, 0.6349], ["O", 0.8171, 0.3724, 0.6847], ["Sn", 0.6753, 0.2048, 0.6605], ["Sn", 0.0454, 0.2702, 0.6627], ["O", 0.3019, 0.8568, 0.8288], ["O", 0.6001, 0.0466, 0.6888], ["O", 0.7201, 0.6968, 0.7486], ["O", 0.7854, 0.8524, 0.7949], ["Sn", 0.6538, 0.6066, 0.8691], ["O", 0.4853, 0.9926, 0.9603], ["O", 0.6684, 0.6173, 0.9111], ["Sn", 0.7827, 0.9183, 0.8681], ["O", 0.496, 0.5268, 0.9615], ["O", 0.3238, 0.1438, 0.9603], ["Hf", 0.4082, 0.0283, 0.7032], ["O", 0.0097, 0.5484, 0.6341], ["O", 0.3094, 0.9855, 0.9173], ["Sn", 0.9903, 0.6532, 0.9351], ["O", 0.8709, 0.301, 0.7495], ["O", 0.1605, 0.8096, 0.9601], ["O", 0.9405, 0.1111, 0.8623], ["O", 0.1193, 0.472, 0.6774], ["O", 0.9668, 0.4874, 0.9599], ["O", 0.4713, 0.2735, 0.9044], ["O", 0.7546, 0.5126, 0.8511], ["Sn", 0.6203, 0.5375, 0.7215], ["O", 0.3515, 0.7012, 0.6357]]}, "structure_after_r2scan": {"lattice_angstrom": [[9.567, 5.524, 0.0], [-9.567, 5.524, 0.0], [0.0, 0.0, 47.094]], "sites_fractional": [["Ga", 0.0013, 0.5051, 0.5953], ["Ga", 0.1684, 0.8346, 0.5962], ["Ga", 0.9974, 0.001, 0.5947], ["Ga", 0.1706, 0.3352, 0.5954], ["Ga", 0.3382, 0.6701, 0.596], ["Ga", 0.3304, 0.164, 0.5957], ["Ga", 0.5001, 0.4965, 0.5979], ["Ga", 0.6686, 0.8359, 0.5958], ["Ga", 0.5063, 0.0043, 0.5959], ["Ga", 0.671, 0.3398, 0.5958], ["Ga", 0.8354, 0.6711, 0.5964], ["Ga", 0.8374, 0.1719, 0.5987], ["N", 0.171, 0.6697, 0.5823], ["N", 0.3369, 0.0001, 0.5827], ["N", 0.1659, 0.1663, 0.5815], ["N", 0.3377, 0.5033, 0.5828], ["N", 0.5029, 0.8364, 0.5821], ["N", 0.4999, 0.3304, 0.5825], ["N", 0.666, 0.6662, 0.5831], ["N", 0.8329, 0.0054, 0.5825], ["N", 0.673, 0.1729, 0.583], ["N", 0.8354, 0.5058, 0.5819], ["N", 0.002, 0.8352, 0.5821], ["N", 0.0022, 0.337, 0.5832], ["Ga", 0.1676, 0.6673, 0.5409], ["Ga", 0.334, 0.0, 0.5411], ["Ga", 0.1667, 0.1666, 0.5405], ["Ga", 0.3344, 0.5007, 0.5412], ["Ga", 0.5003, 0.8337, 0.5408], ["Ga", 0.4999, 0.3329, 0.5411], ["Ga", 0.6662, 0.6661, 0.5414], ["Ga", 0.8331, 0.0013, 0.541], ["Ga", 0.6681, 0.1678, 0.5413], ["Ga", 0.8335, 0.501, 0.5407], ["Ga", 0.0002, 0.8332, 0.5408], ["Ga", 0.9999, 0.3333, 0.5413], ["N", 0.0, 0.5, 0.527], ["N", 0.1667, 0.8333, 0.527], ["N", 0.0, 0.0, 0.527], ["N", 0.1667, 0.3333, 0.527], ["N", 0.3333, 0.6667, 0.527], ["N", 0.3333, 0.1667, 0.527], ["N", 0.5, 0.5, 0.527], ["N", 0.6667, 0.8333, 0.527], ["N", 0.5, 0.0, 0.527], ["N", 0.6667, 0.3333, 0.527], ["N", 0.8333, 0.6667, 0.527], ["N", 0.8333, 0.1667, 0.527], ["Ga", 0.0, 0.5, 0.4855], ["Ga", 0.1667, 0.8333, 0.4855], ["Ga", 0.0, 0.0, 0.4855], ["Ga", 0.1667, 0.3333, 0.4855], ["Ga", 0.3333, 0.6667, 0.4855], ["Ga", 0.3333, 0.1667, 0.4855], ["Ga", 0.5, 0.5, 0.4855], ["Ga", 0.6667, 0.8333, 0.4855], ["Ga", 0.5, 0.0, 0.4855], ["Ga", 0.6667, 0.3333, 0.4855], ["Ga", 0.8333, 0.6667, 0.4855], ["Ga", 0.8333, 0.1667, 0.4855], ["N", 0.1667, 0.6667, 0.4719], ["N", 0.3333, 1.0, 0.4719], ["N", 0.1667, 0.1667, 0.4719], ["N", 0.3333, 0.5, 0.4719], ["N", 0.5, 0.8333, 0.4719], ["N", 0.5, 0.3333, 0.4719], ["N", 0.6667, 0.6667, 0.4719], ["N", 0.8333, 1.0, 0.4719], ["N", 0.6667, 0.1667, 0.4719], ["N", 0.8333, 0.5, 0.4719], ["N", 0.0, 0.8333, 0.4719], ["N", 1.0, 0.3333, 0.4719], ["Ga", 0.1667, 0.6667, 0.4303], ["Ga", 0.3333, 1.0, 0.4303], ["Ga", 0.1667, 0.1667, 0.4303], ["Ga", 0.3333, 0.5, 0.4303], ["Ga", 0.5, 0.8333, 0.4303], ["Ga", 0.5, 0.3333, 0.4303], ["Ga", 0.6667, 0.6667, 0.4303], ["Ga", 0.8333, 1.0, 0.4303], ["Ga", 0.6667, 0.1667, 0.4303], ["Ga", 0.8333, 0.5, 0.4303], ["Ga", 0.0, 0.8333, 0.4303], ["Ga", 1.0, 0.3333, 0.4303], ["N", 0.0, 0.5, 0.4167], ["N", 0.1667, 0.8333, 0.4167], ["N", 0.0, 0.0, 0.4167], ["N", 0.1667, 0.3333, 0.4167], ["N", 0.3333, 0.6667, 0.4167], ["N", 0.3333, 0.1667, 0.4167], ["N", 0.5, 0.5, 0.4167], ["N", 0.6667, 0.8333, 0.4167], ["N", 0.5, 0.0, 0.4167], ["N", 0.6667, 0.3333, 0.4167], ["N", 0.8333, 0.6667, 0.4167], ["N", 0.8333, 0.1667, 0.4167], ["Ga", 0.0, 0.5, 0.3752], ["Ga", 0.1667, 0.8333, 0.3752], ["Ga", 0.0, 0.0, 0.3752], ["Ga", 0.1667, 0.3333, 0.3752], ["Ga", 0.3333, 0.6667, 0.3752], ["Ga", 0.3333, 0.1667, 0.3752], ["Ga", 0.5, 0.5, 0.3752], ["Ga", 0.6667, 0.8333, 0.3752], ["Ga", 0.5, 0.0, 0.3752], ["Ga", 0.6667, 0.3333, 0.3752], ["Ga", 0.8333, 0.6667, 0.3752], ["Ga", 0.8333, 0.1667, 0.3752], ["N", 0.1667, 0.6667, 0.3616], ["N", 0.3333, 1.0, 0.3616], ["N", 0.1667, 0.1667, 0.3616], ["N", 0.3333, 0.5, 0.3616], ["N", 0.5, 0.8333, 0.3616], ["N", 0.5, 0.3333, 0.3616], ["N", 0.6667, 0.6667, 0.3616], ["N", 0.8333, 1.0, 0.3616], ["N", 0.6667, 0.1667, 0.3616], ["N", 0.8333, 0.5, 0.3616], ["N", 0.0, 0.8333, 0.3616], ["N", 1.0, 0.3333, 0.3616], ["H", 0.3333, 1.0, 0.3399], ["H", 0.1667, 0.1667, 0.3399], ["H", 0.3333, 0.5, 0.3399], ["H", 0.5, 0.8333, 0.3399], ["H", 0.6667, 0.6667, 0.3399], ["H", 0.6667, 0.1667, 0.3399], ["H", 0.8333, 0.5, 0.3399], ["H", 0.0, 0.8333, 0.3399], ["H", 1.0, 0.3333, 0.3399], ["Ga", 0.9969, 0.4965, 0.9998], ["Ga", 0.1641, 0.8302, 0.9995], ["Ga", 0.9983, 0.9979, 0.9993], ["Ga", 0.1654, 0.3314, 0.9996], ["Ga", 0.3288, 0.6641, 0.9988], ["Ga", 0.3298, 0.1645, 0.9998], ["Ga", 0.497, 0.5004, 0.9992], ["Ga", 0.6684, 0.8304, 0.0011], ["Ga", 0.4971, 0.9983, 0.0001], ["Ga", 0.6643, 0.3309, 0.9991], ["Ga", 0.8328, 0.664, 0.0003], ["Ga", 0.8304, 0.1628, 0.001], ["N", 0.1633, 0.6637, 0.013], ["N", 0.3304, 0.9968, 0.0133], ["N", 0.1645, 0.1639, 0.0134], ["N", 0.3311, 0.5009, 0.0137], ["N", 0.4983, 0.8306, 0.0123], ["N", 0.498, 0.3321, 0.0124], ["N", 0.6667, 0.6637, 0.0136], ["N", 0.8341, 0.9992, 0.0142], ["N", 0.6631, 0.1644, 0.0137], ["N", 0.8302, 0.4963, 0.0133], ["N", 0.9993, 0.8314, 0.0135], ["N", 0.9973, 0.3312, 0.0132], ["Ga", 0.1664, 0.6664, 0.0548], ["Ga", 0.3328, 0.9995, 0.0549], ["Ga", 0.1663, 0.1663, 0.0549], ["Ga", 0.3331, 0.5004, 0.0549], ["Ga", 0.4994, 0.8327, 0.0547], ["Ga", 0.4999, 0.3334, 0.0545], ["Ga", 0.6667, 0.6659, 0.0551], ["Ga", 0.8342, 0.0003, 0.0554], ["Ga", 0.6661, 0.1666, 0.0551], ["Ga", 0.8328, 0.4994, 0.0549], ["Ga", 0.0002, 0.8334, 0.0549], ["Ga", 0.0001, 0.3333, 0.0549], ["N", 0.0, 0.5, 0.0687], ["N", 0.1667, 0.8333, 0.0687], ["N", 0.0, 0.0, 0.0687], ["N", 0.1667, 0.3333, 0.0687], ["N", 0.3333, 0.6667, 0.0687], ["N", 0.3333, 0.1667, 0.0687], ["N", 0.5, 0.5, 0.0687], ["N", 0.6667, 0.8333, 0.0687], ["N", 0.5, 0.0, 0.0687], ["N", 0.6667, 0.3333, 0.0687], ["N", 0.8333, 0.6667, 0.0687], ["N", 0.8333, 0.1667, 0.0687], ["Ga", 0.0, 0.5, 0.1103], ["Ga", 0.1667, 0.8333, 0.1103], ["Ga", 0.0, 0.0, 0.1103], ["Ga", 0.1667, 0.3333, 0.1103], ["Ga", 0.3333, 0.6667, 0.1103], ["Ga", 0.3333, 0.1667, 0.1103], ["Ga", 0.5, 0.5, 0.1103], ["Ga", 0.6667, 0.8333, 0.1103], ["Ga", 0.5, 0.0, 0.1103], ["Ga", 0.6667, 0.3333, 0.1103], ["Ga", 0.8333, 0.6667, 0.1103], ["Ga", 0.8333, 0.1667, 0.1103], ["N", 0.1667, 0.6667, 0.1239], ["N", 0.3333, 1.0, 0.1239], ["N", 0.1667, 0.1667, 0.1239], ["N", 0.3333, 0.5, 0.1239], ["N", 0.5, 0.8333, 0.1239], ["N", 0.5, 0.3333, 0.1239], ["N", 0.6667, 0.6667, 0.1239], ["N", 0.8333, 1.0, 0.1239], ["N", 0.6667, 0.1667, 0.1239], ["N", 0.8333, 0.5, 0.1239], ["N", 0.0, 0.8333, 0.1239], ["N", 1.0, 0.3333, 0.1239], ["Ga", 0.1667, 0.6667, 0.1654], ["Ga", 0.3333, 1.0, 0.1654], ["Ga", 0.1667, 0.1667, 0.1654], ["Ga", 0.3333, 0.5, 0.1654], ["Ga", 0.5, 0.8333, 0.1654], ["Ga", 0.5, 0.3333, 0.1654], ["Ga", 0.6667, 0.6667, 0.1654], ["Ga", 0.8333, 1.0, 0.1654], ["Ga", 0.6667, 0.1667, 0.1654], ["Ga", 0.8333, 0.5, 0.1654], ["Ga", 0.0, 0.8333, 0.1654], ["Ga", 1.0, 0.3333, 0.1654], ["N", 0.0, 0.5, 0.179], ["N", 0.1667, 0.8333, 0.179], ["N", 0.0, 0.0, 0.179], ["N", 0.1667, 0.3333, 0.179], ["N", 0.3333, 0.6667, 0.179], ["N", 0.3333, 0.1667, 0.179], ["N", 0.5, 0.5, 0.179], ["N", 0.6667, 0.8333, 0.179], ["N", 0.5, 0.0, 0.179], ["N", 0.6667, 0.3333, 0.179], ["N", 0.8333, 0.6667, 0.179], ["N", 0.8333, 0.1667, 0.179], ["Ga", 0.0, 0.5, 0.2206], ["Ga", 0.1667, 0.8333, 0.2206], ["Ga", 0.0, 0.0, 0.2206], ["Ga", 0.1667, 0.3333, 0.2206], ["Ga", 0.3333, 0.6667, 0.2206], ["Ga", 0.3333, 0.1667, 0.2206], ["Ga", 0.5, 0.5, 0.2206], ["Ga", 0.6667, 0.8333, 0.2206], ["Ga", 0.5, 0.0, 0.2206], ["Ga", 0.6667, 0.3333, 0.2206], ["Ga", 0.8333, 0.6667, 0.2206], ["Ga", 0.8333, 0.1667, 0.2206], ["N", 0.1667, 0.6667, 0.2342], ["N", 0.3333, 1.0, 0.2342], ["N", 0.1667, 0.1667, 0.2342], ["N", 0.3333, 0.5, 0.2342], ["N", 0.5, 0.8333, 0.2342], ["N", 0.5, 0.3333, 0.2342], ["N", 0.6667, 0.6667, 0.2342], ["N", 0.8333, 1.0, 0.2342], ["N", 0.6667, 0.1667, 0.2342], ["N", 0.8333, 0.5, 0.2342], ["N", 0.0, 0.8333, 0.2342], ["N", 1.0, 0.3333, 0.2342], ["H", 0.3333, 1.0, 0.2558], ["H", 0.1667, 0.1667, 0.2558], ["H", 0.3333, 0.5, 0.2558], ["H", 0.5, 0.8333, 0.2558], ["H", 0.6667, 0.6667, 0.2558], ["H", 0.6667, 0.1667, 0.2558], ["H", 0.8333, 0.5, 0.2558], ["H", 0.0, 0.8333, 0.2558], ["H", 1.0, 0.3333, 0.2558], ["O", 0.1627, 0.8358, 0.6359], ["O", 0.5443, 0.5611, 0.8115], ["O", 0.2157, 0.7139, 0.7807], ["Sn", 0.9785, 0.3986, 0.7118], ["O", 0.4473, 0.1599, 0.846], ["O", 0.3488, 0.8273, 0.6807], ["O", 0.9649, 0.9273, 0.687], ["O", 0.9435, 0.6612, 0.7753], ["Sn", 0.806, 0.7954, 0.9342], ["O", 0.3485, 0.1389, 0.7327], ["O", 0.8741, 0.4876, 0.9077], ["O", 0.2336, 0.2849, 0.8535], ["Sn", 0.3366, 0.8143, 0.9281], ["O", 0.6606, 0.1512, 0.9168], ["Sn", 0.9423, 0.8493, 0.7735], ["O", 0.2716, 0.4554, 0.9028], ["O", 0.4963, 0.2075, 0.6772], ["O", 0.1692, 0.1495, 0.9051], ["O", 0.1573, 0.5272, 0.7354], ["O", 0.072, 0.6448, 0.8476], ["O", 0.9942, 0.8279, 0.9166], ["O", 0.6744, 0.0016, 0.8482], ["O", 0.2215, 0.9841, 0.6912], ["O", 0.435, 0.6753, 0.7567], ["O", 0.1509, 0.7018, 0.9072], ["Sn", 0.9143, 0.4749, 0.8657], ["O", 0.458, 0.4438, 0.7562], ["Sn", 0.1554, 0.0092, 0.9351], ["O", 0.6636, 0.3147, 0.9591], ["O", 0.1751, 0.2608, 0.7388], ["O", 0.3025, 0.6528, 0.9585], ["Sn", 0.2841, 0.4609, 0.7498], ["O", 0.1746, 0.3351, 0.9615], ["O", 0.7523, 0.2871, 0.8509], ["O", 0.3814, 0.8353, 0.8804], ["O", 0.9349, 0.5346, 0.7324], ["O", 0.9717, 0.9795, 0.6337], ["Sn", 0.1507, 0.5665, 0.8112], ["Sn", 0.1805, 0.6702, 0.6592], ["O", 0.4288, 0.0594, 0.7833], ["Hf", 0.8324, 0.4483, 0.7695], ["O", 0.8127, 0.1567, 0.9617], ["O", 0.9971, 0.9808, 0.9601], ["Hf", 0.7881, 0.7983, 0.6663], ["O", 0.8451, 0.6682, 0.9606], ["O", 0.8456, 0.7903, 0.8626], ["O", 0.4891, 0.4531, 0.6354], ["Sn", 0.2905, 0.0363, 0.8147], ["O", 0.1767, 0.1877, 0.6796], ["Sn", 0.4959, 0.1664, 0.9354], ["O", 0.9638, 0.2914, 0.9123], ["O", 0.3105, 0.5971, 0.8373], ["Sn", 0.835, 0.1023, 0.7581], ["O", 0.1852, 0.3281, 0.6338], ["Sn", 0.3505, 0.4258, 0.8229], ["O", 0.6472, 0.3467, 0.7943], ["O", 0.888, 0.1445, 0.7983], ["Sn", 0.6109, 0.3424, 0.835], ["Sn", 0.8346, 0.32, 0.9357], ["O", 0.5128, 0.8184, 0.9228], ["O", 0.518, 0.8156, 0.8034], ["Sn", 0.4694, 0.8119, 0.844], ["O", 0.2218, 0.4371, 0.7927], ["Sn", 0.3283, 0.4928, 0.9418], ["O", 0.6282, 0.7892, 0.6868], ["Sn", 0.8522, 0.1924, 0.8348], ["O", 0.943, 0.2071, 0.7001], ["Hf", 0.4378, 0.8756, 0.77], ["O", 0.832, 0.6771, 0.6362], ["O", 0.9479, 0.4414, 0.8038], ["Sn", 0.6717, 0.9901, 0.9373], ["Sn", 0.5993, 0.6998, 0.7803], ["O", 0.7031, 0.8524, 0.9626], ["Hf", 0.1122, 0.7149, 0.7436], ["O", 0.7999, 0.9527, 0.9113], ["O", 0.5837, 0.7432, 0.8651], ["O", 0.447, 0.4372, 0.698], ["O", 0.8525, 0.1946, 0.6394], ["O", 0.0777, 0.8799, 0.741], ["Sn", 0.1275, 0.9828, 0.6556], ["O", 0.5483, 0.0196, 0.6347], ["O", 0.2977, 0.1389, 0.6345], ["Sn", 0.3308, 0.1967, 0.8757], ["O", 0.1021, 0.9539, 0.8003], ["Sn", 0.8549, 0.5379, 0.6614], ["O", 0.3578, 0.2518, 0.8026], ["O", 0.3249, 0.8654, 0.7353], ["O", 0.1968, 0.995, 0.8594], ["O", 0.0226, 0.3757, 0.8553], ["O", 0.0342, 0.662, 0.685], ["Sn", 0.2069, 0.8235, 0.8669], ["Hf", 0.1275, 0.0791, 0.7201], ["Sn", 0.4645, 0.2621, 0.7652], ["O", 0.7058, 0.3604, 0.635], ["O", 0.5012, 0.4228, 0.8568], ["O", 0.9425, 0.01, 0.7477], ["O", 0.6484, 0.38, 0.742], ["Hf", 0.3913, 0.312, 0.6639], ["O", 0.7471, 0.6083, 0.6871], ["Hf", 0.0983, 0.2865, 0.8872], ["O", 0.6307, 0.9856, 0.7554], ["Sn", 0.5266, 0.8554, 0.6615], ["O", 0.6687, 0.8373, 0.6349], ["O", 0.8128, 0.3653, 0.6848], ["Sn", 0.6721, 0.1976, 0.6605], ["Sn", 0.041, 0.261, 0.6628], ["O", 0.3187, 0.8703, 0.8291], ["O", 0.5959, 0.0384, 0.6887], ["O", 0.7155, 0.6846, 0.7482], ["O", 0.7859, 0.8364, 0.7958], ["Sn", 0.664, 0.6139, 0.8699], ["O", 0.4932, 0.996, 0.9599], ["O", 0.6798, 0.6292, 0.9116], ["Sn", 0.7838, 0.9243, 0.8679], ["O", 0.4965, 0.5232, 0.961], ["O", 0.3275, 0.145, 0.9602], ["Hf", 0.404, 0.0189, 0.7034], ["O", 0.0072, 0.5414, 0.6338], ["O", 0.3189, 0.9897, 0.9166], ["Sn", 0.9945, 0.6581, 0.9354], ["O", 0.8646, 0.2913, 0.7492], ["O", 0.1625, 0.8185, 0.9593], ["O", 0.9435, 0.1166, 0.8615], ["O", 0.1162, 0.4639, 0.6775], ["O", 0.9727, 0.4923, 0.9599], ["O", 0.4775, 0.2773, 0.9051], ["O", 0.7682, 0.5217, 0.8521], ["Sn", 0.616, 0.5263, 0.7212], ["O", 0.3487, 0.6965, 0.6356]]}, "definitions": "The barrier for holes is the channel's valence edge less the insulator's, and that for electrons is the insulator's conduction edge less the channel's. By our own rule, the glass's valence edge passes over one filled level for every 20 anions, which in oxides usually puts it 0.2 to 0.7 eV under the highest, and with nitrogen can put it further. Its conduction edge passes over up to as many empty levels that are spread over fewer than ten atoms.", "run_times": ["r²SCAN and HSE06 on the channel's crystal (4 atoms): 11 s on 16 vCPUs (Intel Xeon).", "melt, quench and vibrations of the glass with PET-MAD, 6 runs (105 atoms): 2,421 to 2,535 s each on 4 vCPUs (AMD EPYC).", "r²SCAN relaxation of the glass in the DFT code, 6 runs (105 atoms): 154 to 639 s each on 16 vCPUs (AMD EPYC, Intel Xeon).", "levels of the glass in the DFT code, once with HSE06 and twice with dielectric-dependent PBE0, 6 runs (105 atoms): 308 to 719 s each on 16 vCPUs (AMD EPYC, Intel Xeon).", "melt and quench of the insulator on the channel with PET-MAD, 10 runs (297 atoms): 724 to 1,535 s each on 16 vCPUs (AMD EPYC, Intel Xeon).", "r²SCAN relaxation of the stack in the DFT code, 10 runs (387 atoms): 436 to 2,059 s each on 16 vCPUs (AMD EPYC, Intel Xeon)."]}